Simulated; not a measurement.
{"formula": "Ni21SnB20", "space_group": "Pm-3m", "property": "Mössbauer parameters", "of": {"nucleus": "119Sn"}, "method": {"name": "r²SCAN", "program": "dft", "known_error": "In our tests its isomer shifts missed 27 measured ones by 0.12 mm/s on average, and its splittings were typically a quarter off, and too large for tin(II)."}, "notes": ["The parameters are for atoms at rest. Velocities are for the γ ray of 23.87 keV.", "The isomer shift is against CaSnO₃ or SnO₂, from the density at the nucleus by a straight line that is fitted to the measured shifts of 27 sites. How well it ranks similar crystals hasn't been tested.", "The values leave out spin–orbit coupling.", "The remaining notes are on the crystal's structure and ground state.", "r²SCAN puts grey tin, the reference for Sn, about 0.1 eV per atom too far below white tin, the metal (against the real difference in Mehl et al., arXiv:2010.07168). So a metal's formation energy can be about 0.1 eV too high for each Sn atom, as our fit to measured intermetallics also finds, with a wide scatter. That changes its energy above the hull only where elemental Sn is a competing phase."], "structure": {"cell": {"a": 7.129}, "sites": [["Ni", "3c", 0, 0.5, 0.5], ["Ni", "6e", 0.265, 0, 0], ["Ni", "12j", 0.5, 0.2069, 0.2069], ["Sn", "1b", 0.5, 0.5, 0.5], ["B", "8g", 0.2074, 0.2074, 0.2074], ["B", "12i", 0, 0.3014, 0.3014]], "relaxed_in": "r²SCAN", "starting_structure": "a measured one from the Crystallography Open Database"}, "values": {"sites": {"Sn": {"isomer_shift_mm_per_s": 2.69, "quadrupole_splitting_mm_per_s": 0}}}, "ground_state": {"method": "r²SCAN", "program": "dft", "energy_above_hull_meV_per_atom": 14, "magnetic_order": "none"}, "notes_on_the_results": {"notes": ["By Löwdin's projections, Sn's valence shell holds 1.78 s and 2.54 p electrons. These counts move charge from anions to cations, so they compare only between sites with like neighbours, and to about 0.03 electron. In a few test crystals an s electron was worth about +3.6 mm/s of shift, and a p electron −0.4."]}, "run_times": {"this_property": ["r²SCAN single point with electric field gradients (42 atoms, 250 k-points): 20 s on 16 vCPUs (AMD EPYC).", "r²SCAN single point with electric field gradients (42 atoms, 128 k-points): 41 s on 4 vCPUs (AMD EPYC).", "r²SCAN single point (42 atoms, 256 k-points): 26 s on 16 vCPUs (AMD EPYC).", "Together these used 15 vCPU-minutes."]}}